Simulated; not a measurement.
{"subject": "Diffusion of one W adatom on Al(111) under 1.5% of biaxial compression", "series": ["Adatoms on Al(111) under 1.5% of biaxial compression, in which the adatom changes", "W adatoms on Al(111), under strain, in which the biaxial strain changes"], "substrate": "The cell has Al₆₄ and one adatom, in 11.11 × 11.11 Å at 60°, and is 22.4 Å high. It was cut from the fcc crystal (a = 3.990 Å in r²SCAN+rVV10), with close-packed rows along x, and its lowest 32 atoms are held. The clean slab was relaxed in each semilocal method, also from one random shake, which found nothing lower by over 0.02 eV. No other reconstruction was tried, whatever the real face does.", "method": {"r²SCAN+rVV10": "Plane-wave PAW in the DFT code, with a cutoff of 450 eV (the middle of a smooth one), 3 × 3 k-points centred on Γ, Gaussian smearing of 0.15 eV extrapolated to zero, and a dipole correction. Spin is collinear, with a free moment. Each site and saddle is converged to 0.03 eV/Å on DFT's own forces, and each saddle's DFT curvature along its path is negative or nearly zero, unless a doubt says otherwise. Forces had an SCF tolerance of 1e-6 eV an atom, which is looser than the default. Each energy had the default, and the program's search for lower electronic states.", "PBEsol": "Converged in the same way at its own lattice constant (+0.6%), with a cutoff of 420 eV. Its points began at r²SCAN+rVV10's, and it had no search of its own for other sites or paths.", "RPBE": "Converged in the same way at its own lattice constant (+1.9%), with a cutoff of 420 eV. Its points began at r²SCAN+rVV10's, and it had no search of its own for other sites or paths.", "search": "The learned potential PET-MAD-S v1.6.0 and then PET-OMAD-S v1.0.0, corrected to this case's 50 r²SCAN+rVV10 points, proposed the structures. From 6 unlike places it found 4 sites and traced 5 paths between sites, and 1 exchange with one surface atom, of which DFT followed the lowest if it came within about 0.6 eV of the hops. Every energy here is DFT's, but which sites a saddle joins, and the stability of each point in other directions, rest on that corrected potential.", "left_out": "The energies have no zero-point or thermal part, and no spin–orbit coupling. The cell is neutral, and the surface has no defects but those named."}, "known_errors": ["No measurement on a strained, capped, alloyed or partly covered metal was compared. Against 87 measured barriers on flat faces, mostly of metals, r²SCAN+rVV10's median error is 26% (0.08 eV), more often too high than too low, which misses our mark of 20%. Between cases that share an adatom or a substrate and differ by over 0.1 eV, it has the right order in 169 of 186 pairs, with a mean error of 47% of the mean difference. The measurements have errors too, and those of different laboratories sometimes differ severalfold. On the 67 that all three have, the median errors are 25% in r²SCAN+rVV10, 26% in PBEsol and 19% in RPBE.", "Against 26 measured adsorption energies of metal atoms, nearly all on metals, r²SCAN+rVV10's median error is 26% (0.53 eV; always guessing the measured median gives 15%), and it binds too strongly in 21. That misses our mark of 10%.", "A harder search from other starts, begun on another potential, was made for 24 random cases of this sort. It changed none of 31 barriers by over 0.03 eV, and 2 more had a value in only one of the searches. Rearranged structures are only met by chance, and it met one over 0.1 eV below the usual search's lowest in 1 of those cases. In one its lowest site was 1.6 eV (20%) higher.", "In 15 random cases on flat metals, two more layers with a finer k-mesh and more vacuum changed barriers by a mean of 0.01 eV (2% of their mean size) and at most 0.03 eV, and adsorption energies by a mean of 0.04 eV (1% or less of their mean size) and at most 0.14 eV. In 1 case the larger cell gave no barrier. In one more the two cells' lowest sites were unlike structures, 2.8 eV apart.", "In 11 random cases on flat metals, a wider cell changed barriers by a mean of 0.01 eV (3% of their mean size) and at most 0.07 eV, and adsorption energies by a mean of 0.04 eV (1% of their mean size) and at most 0.11 eV. In one more the two cells' lowest sites were unlike structures, 1.1 eV apart."], "meanings": "An adsorption energy is from the clean slab and the free atom, and is negative where the atom binds. A barrier for hopping is the highest saddle on the lowest route that was found from the adatom's lowest site to a copy of it, less that site's energy. A structure counts as rearranged, and not as a site, if an atom of the slab has left its place, or if the adatom lies over 2 Å below where it would touch the slab from above (by covalent radii). In an exchange the adatom takes a surface atom's place, and that atom becomes the adatom. Its barrier also counts from the lowest site.", "doubts": ["Some of these results are doubtful; see the notes after them."], "energies_eV": {"barrier for hopping, in the easiest direction": {"r²SCAN+rVV10": 0.121, "PBEsol": 0.131, "RPBE": 0.09}, "barrier for exchange with a surface atom": {"r²SCAN+rVV10": 0.551, "PBEsol": 0.655, "RPBE": 0.475}, "adsorption energy": {"r²SCAN+rVV10": -3.553, "PBEsol": -4.707, "RPBE": -3.571}, "energy after an exchange, from the adatom's lowest site": {"r²SCAN+rVV10": -3.635}, "adsorption energy in the rearranged structure": {"r²SCAN+rVV10": -7.187}}, "agreement_between_methods": ["The barrier for hopping spans 0.041 eV among these 3 methods, or 36% of their mean size.", "The adsorption energy spans 1.154 eV among these 3 methods, or 29% of their mean size.", "Of the easiest hop and exchange, the easiest hop is lower in r²SCAN+rVV10, PBEsol and RPBE.", "They agree on the sign of each energy that more than one of them gives."], "rates_per_second": {"about": "At 25, 100, 250 and 400 °C, for crossing one copy of that saddle from the site that its barrier counts from, by transition-state theory with no tunnelling or recrossing. The prefactors haven't been checked against measurements, and an error of 0.1 eV in a barrier changes a rate 49-fold at 25 °C and 5.6-fold at 400 °C.", "hopping, in the easiest direction": {"prefactor": "6.2e12, 7.8e12, 1.1e13, 1.4e13 (assumed to be kT/h, so these rates may be tenfold off or more)", "note": "The barrier is under 3 kT from 100 °C in RPBE, and from 250 °C in r²SCAN+rVV10 and PBEsol. The motion is then no longer by separate hops, and the rate is only a scale.", "r²SCAN+rVV10": "5.6e10, 1.8e11, 7.4e11, 1.7e12", "PBEsol": "3.8e10, 1.3e11, 6.0e11, 1.5e12", "RPBE": "1.9e11, 4.7e11, 1.5e12, 3.0e12", "fastest_over_slowest": "4.9, 3.6, 2.5, 2"}, "exchange with a surface atom": {"prefactor": "6.2e12, 7.8e12, 1.1e13, 1.4e13 (assumed to be kT/h, so these rates may be tenfold off or more)", "r²SCAN+rVV10": "3.0e3, 2.8e5, 5.4e7, 1.1e9", "PBEsol": "5.3e1, 1.1e4, 5.3e6, 1.8e8", "RPBE": "5.8e4, 3.0e6, 2.9e8, 3.9e9", "fastest_over_slowest": "1.1e3, 2.7e2, 54, 22"}}, "routes_in_r²SCAN+rVV10": {"barrier for hopping, in the easiest direction": "Routes of this height span the whole plane. On the corrected potential one of them has 4 moves, of 1.0, 0.6, 0.6 and 1.0 Å, and advances by (1.4, -2.4) Å.", "barrier for exchange with a surface atom": "On the corrected potential the Al atom that is pushed out ends 2.3 Å from where the adatom was."}, "sites_and_saddles_in_r²SCAN+rVV10": {"lowest site": {"nearest_neighbours_A": "1 Al at 2.29", "height_over_the_clean_slab's_outermost_atom_A": 1.47, "most_displaced_atom_of_the_slab": "Al, by 0.82 Å", "adatom's_Hirshfeld_moment_muB": 0.35, "cell's_moment_muB": 0.21, "change_in_the_work_function_eV": 0.0, "atoms_around_the_adatom_A": "W 0.00 0.00 0.00; Al -0.01 0.00 -2.29; Al -1.32 2.29 -0.98; Al -2.65 0.00 -0.97; Al 1.33 2.29 -0.98; Al 2.65 0.00 -0.98; Al -1.32 -2.30 -0.98; Al 1.32 -2.30 -0.98"}, "saddle of the hop": {"energy_over_the_lowest_site_eV": 0.121, "nearest_neighbours_A": "1 Al at 2.36, 2 Al at 2.59", "height_over_the_clean_slab's_outermost_atom_A": 1.4, "most_displaced_atom_of_the_slab": "Al, by 0.83 Å", "adatom's_Hirshfeld_moment_muB": 1.41, "cell's_moment_muB": 1.36, "change_in_the_work_function_eV": -0.11, "adatom's_rough_share_of_the_motion_along_the_path": 0.23, "atoms_around_the_adatom_A": "W 0.00 0.00 0.00; Al -0.97 0.56 -2.07; Al 0.91 -2.09 -1.22; Al 2.27 0.26 -1.22; Al -1.78 -1.90 -1.11; Al 0.76 2.50 -1.11; Al -3.41 0.35 -1.03; Al -2.01 2.78 -1.03; Al 0.85 -0.49 -3.77"}, "saddle of the exchange": {"energy_over_the_lowest_site_eV": 0.551, "nearest_neighbours_A": "1 Al at 2.44, 1 Al at 2.45, 1 Al at 2.53, 1 Al at 2.72", "height_over_the_clean_slab's_outermost_atom_A": 1.61, "most_displaced_atom_of_the_slab": "Al, by 1.60 Å, with its neighbours 1 W at 2.45 Å", "adatom's_Hirshfeld_moment_muB": 1.71, "cell's_moment_muB": 1.75, "change_in_the_work_function_eV": -0.13, "adatom's_rough_share_of_the_motion_along_the_path": 0.28, "atoms_around_the_adatom_A": "W 0.00 0.00 0.00; Al -1.17 1.05 -1.87; Al 0.48 -2.38 -0.27; Al 1.71 0.91 -1.62; Al -1.95 -1.43 -1.26; Al 2.93 -1.56 -1.50; Al 0.32 3.33 -1.52; Al 0.30 0.03 -3.97"}, "end of the exchange": {"energy_over_the_lowest_site_eV": -3.635, "nearest_neighbours_A": "1 Al at 2.50, 3 Al at 2.70, 2 Al at 2.73, 2 Al at 2.74, 1 Al at 2.77, 1 Al at 2.78", "height_over_the_clean_slab's_outermost_atom_A": -0.17, "most_displaced_atom_of_the_slab": "Al, by 2.34 Å, with its neighbours 1 W at 2.50 Å", "place": "in the place of the atom that it pushed out", "adatom's_Hirshfeld_moment_muB": 0.16, "cell's_moment_muB": 0.48, "change_in_the_work_function_eV": -0.07, "atoms_around_the_adatom_A": "W 0.00 0.00 0.00; Al 0.84 0.48 2.31; Al -1.38 -0.80 -2.18; Al 1.40 -0.79 -2.17; Al 0.02 1.61 -2.17; Al -2.73 0.00 0.18; Al -1.36 -2.36 0.18; Al -1.36 2.37 0.17; Al 1.37 -2.37 0.17; Al 1.39 2.39 0.15; Al 2.77 0.01 0.15; Al -2.79 1.62 -2.20; Al 0.01 -3.23 -2.20; Al 2.83 1.63 -2.19"}, "rearranged structure": {"energy_over_the_lowest_site_eV": -3.634, "nearest_neighbours_A": "1 Al at 2.50, 3 Al at 2.70, 1 Al at 2.73, 3 Al at 2.74, 1 Al at 2.76, 1 Al at 2.78", "height_over_the_clean_slab's_outermost_atom_A": -0.18, "most_displaced_atom_of_the_slab": "Al, by 3.51 Å, with its neighbours 1 W at 2.50 Å", "adatom's_Hirshfeld_moment_muB": 0.17, "cell's_moment_muB": 0.5, "change_in_the_work_function_eV": -0.07, "atoms_around_the_adatom_A": "W 0.00 0.00 0.00; Al 0.16 -0.91 2.32; Al 0.00 1.59 -2.18; Al 1.39 -0.82 -2.17; Al -1.38 -0.82 -2.17; Al -1.36 2.36 0.18; Al 1.37 2.36 0.18; Al 2.73 0.00 0.17; Al -2.73 0.00 0.17; Al -1.37 -2.39 0.16; Al 1.38 -2.41 0.15; Al -2.80 1.61 -2.19; Al 2.80 1.61 -2.19; Al 0.00 -3.26 -2.19"}}, "clean_surface": {"work_function_eV": {"r²SCAN+rVV10": 4.22, "PBEsol": 4.18, "RPBE": 4.03}}, "free_atom": {"moment_muB": {"r²SCAN+rVV10": 6.0, "PBEsol": 6.0, "RPBE": 6.0}, "note": "Each is that method's lowest state, while the real atom has 4 unpaired electrons (by ASE's table)."}, "notes_on_the_results": {"doubts": ["The search met a structure in which the atom has gone beneath the surface, or displaced or reacted with its atoms, and which is 3.63 eV lower in r²SCAN+rVV10. So any barriers are those of a metastable adatom, and the barrier to that structure, which wasn't calculated, may be lower."]}, "run_times": ["r²SCAN+rVV10 relaxation of a bulk metal in the DFT code (1 atoms): 7 s on 8 vCPUs (AMD EPYC).", "r²SCAN+rVV10 relaxation of a clean slab (64 atoms): 66 s on 16 vCPUs (AMD EPYC).", "search for sites and paths on the learned potential PET-MAD-S v1.6.0 (65 atoms): 622 s on 8 vCPUs (AMD EPYC).", "r²SCAN+rVV10 single points that steer the search in the DFT code, 15 runs (65 atoms): 9 to 21 s each on one H100.", "search for sites and paths on the learned potential PET-OMAD-S v1.0.0, corrected to the DFT points so far, 4 runs (65 atoms): 137 to 469 s each on 8 vCPUs (AMD EPYC, Intel Xeon).", "r²SCAN+rVV10 points that settle a minimum, and its search for lower states, in the DFT code, 3 runs (65 atoms): 33 to 80 s each on one H100.", "r²SCAN+rVV10 points that settle a saddle, and its search for lower states, in the DFT code, 4 runs (65 atoms): 30 to 52 s each on one H100.", "r²SCAN+rVV10 single point of a clean slab, with the search for lower states, in the DFT code (64 atoms): 95 s on 16 vCPUs (AMD EPYC).", "r²SCAN+rVV10 states of a free atom in the DFT code (1 atoms): 31 s on 8 vCPUs (AMD EPYC).", "PBEsol relaxation of a bulk metal in the DFT code (1 atoms): 5 s on 8 vCPUs (AMD EPYC).", "PBEsol relaxation of a clean slab, 2 runs (64 atoms): 21 to 75 s each on 16 vCPUs (AMD EPYC 9755, Intel Xeon).", "PBEsol single point of a clean slab, with the search for lower states, in the DFT code (64 atoms): 82 s on 16 vCPUs (AMD EPYC 9755).", "PBEsol states of a free atom in the DFT code (1 atoms): 13 s on 8 vCPUs (AMD EPYC).", "PBEsol points that settle a minimum, and its search for lower states, in the DFT code (65 atoms): 27 s on one H100.", "PBEsol points that settle a saddle, and its search for lower states, in the DFT code, 3 runs (65 atoms): 27 to 46 s each on one H100.", "RPBE relaxation of a bulk metal in the DFT code (1 atoms): 6 s on 8 vCPUs (AMD EPYC).", "RPBE relaxation of a clean slab, 2 runs (64 atoms): 14 to 60 s each on 16 vCPUs (AMD EPYC, AMD EPYC 9755).", "RPBE single point of a clean slab, with the search for lower states, in the DFT code (64 atoms): 136 s on 16 vCPUs (AMD EPYC 9755).", "RPBE states of a free atom in the DFT code (1 atoms): 13 s on 8 vCPUs (AMD EPYC).", "RPBE points that settle a minimum, and its search for lower states, in the DFT code (65 atoms): 26 s on one H100.", "RPBE points that settle a saddle, and its search for lower states, in the DFT code, 3 runs (65 atoms): 27 to 40 s each on one H100."]}